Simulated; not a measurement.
{"formula": "CuP2", "space_group": "P2_1/c", "property": "relaxed structure and ground state", "method": {"name": "r²SCAN", "program": "dft", "in_general": "The crystal is relaxed with density functional theory in a plane-wave PAW code, using r²SCAN, a meta-GGA functional, with spin. DFT starts from a learned potential's guess (PET-MAD or PET-OMat) where that lies near the starting structure, and from the starting structure too where the guess goes far. A few collinear magnetic orders are tried wherever a moment survives, and the relaxation keeps the starting symmetry unless such an order lowers it. All this is at 0 K, for perfectly ordered crystals, without zero-point energy, spin–orbit coupling, a Hubbard U or long-range dispersion forces."}, "structure": {"cell": {"a": 5.769, "b": 4.793, "c": 7.506, "beta": 112.53}, "sites": [["Cu", "4e", 0.1459, 0.0398, 0.42], ["P", "4e", 0.2448, 0.7202, 0.6996], ["P", "4e", 0.4072, 0.1164, 0.0807]], "relaxed_in": "r²SCAN", "starting_structure": "a measured one from the Crystallography Open Database", "before_relaxation": {"space_group": "P2_1/c", "cell": {"a": 5.802, "b": 4.807, "c": 7.525, "beta": 112.68}, "sites": [["Cu", "4e", 0.1435, 0.0395, 0.4158], ["P", "4e", 0.2493, 0.7212, 0.6989], ["P", "4e", 0.4066, 0.1147, 0.0805]]}}, "values": {"volume_Å3_per_atom": 15.98, "density_g_per_cm3": 4.35, "formation_energy_eV_per_atom": -0.169, "cohesive_energy_eV_per_atom": 3.72, "band_gap_eV": 1.0, "least_direct_gap_eV": 1.02, "magnetic_order": "none"}, "measured": ["Measured at an unlisted temperature: a = 5.802 Å, b = 4.807 Å, c = 7.525 Å and β = 112.68° (Acta Chemica Scandinavica 19, 229, 1965; COD 1541349). The relaxed volume is 1.0% smaller. In the measured cell, the relaxed fractional coordinates put every atom within 0.03 Å of its measured place."], "notes_on_the_results": {"notes": ["Relaxed CuP₂: space group P2_1/c, 12 atoms in the primitive cell, 15.98 Å³ per atom, 4.35 g/cm³", "Neighbours: Cu has 4 P at 2.25 to 2.48 Å and 1 Cu at 2.44 Å [CuP₄, with angles of 96 to 120°; 1 more P at 3.28 Å]. P1 has 2 P at 2.20 and 2.22 Å and 3 Cu (1 at 2.31, 1 at 2.38 and 1 at 2.48 Å). P2 has 3 P (2 at 2.20 and 1 at 2.22 Å) and 1 Cu at 2.25 Å.", "Formation energy: −0.169 eV per atom, from fcc Cu (space group Fm-3m) and black P (space group Cmce; measured enthalpies usually start from red P or else from white P, which lies higher).", "Magnetism: no moments survive from a start with parallel spins.", "Band gap (r²SCAN): 1.00 eV, indirect, from a point near k = (0.02, 0, −0.23) to a point near k = (0.07, 0, 0.19). At their nearest, the two edges' k-points lie 0.10 Å⁻¹ apart. The least direct gap is 1.02 eV, at a point near k = (0, 0, 0.19). Here k is in the reciprocal axes of the conventional cell."]}, "run_times": {"this_calculation": ["r²SCAN single point, 2 runs (12 atoms): 10 s (48 k-points, spin-polarised) and 15 s (200 k-points) on 4 vCPUs (Intel Xeon).", "r²SCAN relaxation (12 atoms, 48 k-points, 6 steps): 10 s on 4 vCPUs (Intel Xeon).", "r²SCAN single point with band energies (12 atoms, 48 k-points, bands at 121 k-points): 6 s on 16 vCPUs (Intel Xeon).", "r²SCAN single point with band energies, 2 runs (12 atoms, 48 k-points): 9 s (bands at 41 k-points) and 10 s (bands at 46 k-points) on 4 vCPUs (Intel Xeon).", "Together these used 5.2 vCPU-minutes."]}}